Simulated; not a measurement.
{"formula": "NaLiPdSe2", "space_group": "Cmc2_1", "property": "Bader charges", "method": {"name": "r²SCAN, with Bader's analysis of the density", "program": "our DFT code", "known_error": "In our tests on over 100 crystals, our DFT code's and VASP's mean charges of an element differed by 0.01 e in the median, and by about 0.3 e at most, in perchlorates, where our DFT code's match a calculation with all the electrons."}, "notes": ["A Bader charge is not an oxidation state: in a salt it's usually smaller, and in an alloy it also counts how the atoms share the space.", "Our own script averages the atoms' charges, and gives any maximum of the density on a bond between two like atoms of a non-metal or metalloid to those atoms."], "structure": {"cell": {"a": 3.705, "b": 10.643, "c": 10.321}, "sites": [["Na", "4a", 0, 0.1745, 0], ["Li", "4a", 0, 0.433, 0.2254], ["Pd", "4a", 0, 0.1418, 0.3357], ["Se", "4a", 0, 0.2545, 0.7151], ["Se", "4a", 0, 0.4584, 0.9576]], "relaxed_in": "r²SCAN", "starting_structure": "a calculated one, made by putting other elements into a structure from the Materials Project or the Crystallography Open Database and relaxing it with the learned potential PET-OMat"}, "values": {"mean_charges_e": {"Na": 0.85, "Li": 0.9, "Pd": 0.01, "Se": -0.88}, "mean_basin_volumes_Å3": {"Na": 9.2, "Li": 4.1, "Pd": 22.7, "Se": 32.9}}, "ground_state": {"method": "r²SCAN", "program": "our DFT code", "energy_above_hull_meV_per_atom": 29, "magnetic_order": "none"}, "notes_on_the_results": {"notes": ["The remaining notes are on the crystal's structure and ground state.", "At its size, the gap in r²SCAN is typically 20 to 40% too narrow, by our tests, and can be under half the real one."]}, "run_times": {"this_property": ["Our DFT code, r²SCAN single point with Bader charges (10 atoms, 180 k-points): 12 s on 4 vCPUs (AMD EPYC)."]}}